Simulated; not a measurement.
{"formula": "C10H4Br2N4S4", "space_group": "P2_1/c", "property": "refractive index and optical absorption", "method": {"name": "r²SCAN+rVV10 by independent particles, moved to HSE06's gap, without excitons, local fields, phonons or spin–orbit coupling", "program": "dft", "known_error": "In our tests on three crystals of molecules or rare-gas atoms the refractive index was 6 to 9% too high, partly because their relaxed cells are denser than the measured ones."}, "notes": ["Local fields, which are strong in a molecule or a molecular ion, would lower the index most along its bonds, and can halve the birefringence.", "The onsets rest on HSE06's gap, which is too narrow in such crystals, and leave out excitons, which lower a real edge and so take back much of that error, or reverse it. In our two tests, that gap lay 0.3 and 0.4 eV above the measured edge of absorption.", "Coordinates of k are in the reciprocal axes of the conventional cell."], "caution": "Some of these results are doubtful; see the notes after them.", "structure": {"cell": {"a": 11.271, "b": 6.08, "c": 10.937, "beta": 108.85}, "sites": [["C", "4e", 0.1168, 0.2408, 0.0097], ["C", "4e", 0.2046, 0.0795, 0.5164], ["C", "4e", 0.2771, 0.0412, 0.4388], ["C", "4e", 0.3393, 0.7449, 0.0826], ["C", "4e", 0.3552, 0.6453, 0.9768], ["H", "4e", 0.2744, 0.147, 0.3584], ["H", "4e", 0.4206, 0.7024, 0.9302], ["N", "4e", 0.0645, 0.2409, 0.1023], ["N", "4e", 0.1027, 0.1017, 0.9129], ["S", "4e", 0.0308, 0.6094, 0.3489], ["S", "4e", 0.2309, 0.615, 0.1375], ["Br", "4e", 0.4252, 0.508, 0.6695]], "relaxed_in": "r²SCAN+rVV10", "starting_structure": "a measured one from the Crystallography Open Database"}, "values": {"refractive_index_at_long_wavelengths": 2.12, "electronic_permittivity": 4.51, "refractive_index_at_589_nm": 2.43, "refractive_index_at_589_nm_by_polarisation": {"at 50° from a": 2.1, "along b": 2.56, "at 32° from c": 2.59}, "birefringence_at_long_wavelengths": 0.325, "birefringence_at_589_nm": 0.496, "abbe_number": null, "onset_of_direct_absorption_at_1_per_μm_eV": 1.98, "onset_above_band_gap_eV": 0.05, "onset_of_direct_absorption_at_10_per_μm_eV": 2.66, "direct_absorption_at_589_nm_per_μm": 2.5, "efficiency_of_an_ideal_solar_cell_0.5_μm_thick_by_direct_absorption_percent": 21.9}, "ground_state": {"method": "r²SCAN+rVV10", "program": "dft", "energy_above_hull_meV_per_atom": 381, "magnetic_order": "none"}, "notes_on_the_results": {"notes": ["Every transition is moved up by 0.52 eV, which makes the least direct gap 1.93 eV, as in HSE06. That is also its band gap, to within 0.02 eV.", "The transition across r²SCAN+rVV10's least direct gap, at the zone-boundary point k = (0.5, 0, 0), is weak: its Kane energy 2|p|²/m is 0.14 eV, as a mean over polarisations. The first transition at that point whose mean Kane energy is 1 eV or more lies 1.08 eV higher.", "Some polarisation reaches 1 per μm at 1.95 eV, and at 2.65 eV all of them do, a spread of 0.70 eV. The first polarisation lies along b and the last at 38° from a, 90° apart.", "Up to 9 eV, the mean ε₂, smoothed by 0.1 eV, has 5 peaks, of which the lowest in energy and the most prominent are 1.5 at 2.7 eV, 7.2 at 3.3 eV, 3.8 at 4.7 eV and 3.4 at 5.4 eV.", "Light of 589 nm lies above the direct gap, so the index there is the real part of a complex one, which we haven't tested and which can change fast with the wavelength. The mean index rises by 0.1861 from 656 to 486 nm, for an Abbe number of 7.7, which doesn't count, since the crystal absorbs at or near those wavelengths.", "Sunlight (AM1.5G) offers 16.4 mA/cm² above the band gap of 1.92 eV, of which a film 500 nm thick on a mirror, with no reflection at its front, absorbs 14.7. With only the radiative loss of a perfect absorber with that gap, a film's efficiency would be 21.9%.", "The remaining notes are on the crystal's structure and ground state.", "In our tests on crystals of molecules, so narrow a gap in r²SCAN+rVV10 was typically 25 to 40% narrower than HSE06's, which may itself be too narrow."]}, "run_times": {"this_property": ["HSE06 single point with band energies (48 atoms, 18 k-points, bands at 6 k-points): 50 s on 32 vCPUs (AMD EPYC).", "r²SCAN+rVV10 single point with independent-particle optics (48 atoms, 32 k-points, 16-point k-mesh for the optics, 251 bands, k·p interpolation between the k-points): 49 s on 16 vCPUs (Intel Xeon).", "r²SCAN+rVV10 single point with independent-particle optics (48 atoms, 32 k-points, 1 k-point for the optics, 62 empty bands): 21 s on 16 vCPUs (AMD EPYC).", "Together these used 45 vCPU-minutes."]}}